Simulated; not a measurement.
{"formula": "FePS3", "space_group": "C2/m", "property": "the band gap in the modified Becke–Johnson potential, a semilocal stand-in for a hybrid", "method": {"name": "the mBJ potential, starting from the crystal as relaxed in r²SCAN+rVV10", "program": "VASP 6.6.1", "run_in": "mBJ", "in_general": "Tran and Blaha's potential (2009) is made for gaps. It is self-consistent on the ground state's structure and magnetic order, without spin–orbit coupling. In our tests against measured gaps, it erred by 0.2 eV without bias for 29 common s–p semiconductors, where r²SCAN was 0.55 too low. mBJ averaged 0.7 too low for wide-gap insulators, 0.4 for empty d shells and 1.3 for copper(I). Open d shells can be far off. VASP gives the potential and its levels, and our own scripts find the band edges.", "caveats": ["The authors of mBJ fitted its two parameters to the measured band gaps of 23 solids, and this crystal may have been among them."]}, "structure": {"cell": {"a": 5.864, "b": 10.304, "c": 6.692, "beta": 107.13}, "sites": [["Fe", "4g", 0, 0.1762, 0], ["P", "4i", 0.4473, 0, 0.8291], ["S", "4i", 0.2381, 0, 0.2394], ["S", "8j", 0.2467, 0.3336, 0.2481]], "relaxed_in": "r²SCAN+rVV10", "starting_structure": "a measured one from the Crystallography Open Database"}, "values": {"band_gap_in_mBJ_in_eV": 1.4, "excess_of_the_least_direct_gap_over_the_band_gap_in_mBJ_in_eV": 0.02}, "notes_on_the_results": {"notes": ["Band gap in mBJ, by VASP, on the structure and in the magnetic order that r²SCAN+rVV10 gave: 1.40 eV, indirect. The least direct gap is 1.42 eV. That is in the zone of the magnetic cell, which is twice as large as the crystal's primitive cell and folds its bands.", "The potential's strength c, which follows from the cell's mean of |∇ρ|/ρ, is 1.25. Becke and Johnson's own potential has c = 1.", "Band gap in r²SCAN+rVV10 itself, by our DFT code in the ground state: 0.59 eV, direct.", "Moments within atomic spheres in mBJ: Fe 3.44 μB (r²SCAN+rVV10 has 3.43)."]}, "run_times": {"this_calculation": ["VASP, mBJ ground state and band-edge search, including its r²SCAN start (20 atoms, 48 k-points, spin-polarised): 87 min on 16 vCPUs (AMD EPYC)."]}}